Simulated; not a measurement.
{"formula": "BaTe2", "space_group": "I4/mcm", "property": "surface energy and band edges", "of": {"face": "(1 1 0)", "termination": "half a plane of Te, with Te at 1.39 Å beneath it as cut"}, "method": {"name": "r²SCAN+rVV10 on a slab, with HSE06 for the band edges that are marked so", "program": "dft", "known_error": "In our tests on ten faces, ionisation energies were on average 0.4 eV off in HSE06 and 0.8 in r²SCAN, and up to 1.1 and 1.7 too low (MgO), and seven faces' affinities 0.3 and 0.4 eV off on average, and up to 0.9 and 1.2; the surface energy is untested."}, "notes": ["The band edges are the crystal's own, and leave out the face's states in the gap.", "The cut leaves half of one plane on each side, and a face that ends in a whole plane can have very different values.", "The cut breaks 8.8 Ba–Te (3.58 Å) and 2.2 Te–Te (2.79 Å) bonds per nm², for the two new faces together.", "The slab is bare and stoichiometric. A learned potential (PET-OMat) chose its cut and starting positions, from which r²SCAN+rVV10 relaxed it, with its middle held. A reconstruction may have been missed.", "The values leave out spin–orbit coupling.", "The remaining notes are on the crystal's structure and ground state.", "Without spin–orbit coupling, a narrow gap in r²SCAN+rVV10 of a compound of Sb, Te, Hg or Tl can be too wide as well as too narrow."], "caution": "Some of these results are doubtful; see the notes after them.", "values": {"surface_energy_J_per_m2": 0.61, "ionisation_energy_eV": 4.63, "electron_affinity_eV": 3.9, "ionisation_energy_hse06_eV": 4.85, "electron_affinity_hse06_eV": 3.73, "gap_at_face_eV": 0.46, "empty_surface_states_below_conduction_bottom_eV": 0.27, "tensile_surface_stress_averaged_over_directions_N_per_m": 0.5, "outer_atoms_move_out_from_slab_middle_A": {"Te": {"least": -0.2, "greatest": 0.58}}}, "structure": {"cell": {"a": 7.204, "c": 8.925}, "sites": [["Ba", "4a", 0, 0, 0.25], ["Te", "8h", 0.1368, 0.6368, 0]], "relaxed_in": "r²SCAN+rVV10", "starting_structure": "a calculated one from the Materials Project", "slab": {"atoms": 48, "thickness_A": 20.4, "surface_cell": {"a": 8.92, "b": 10.19, "gamma": 90.0}}}, "ground_state": {"method": "r²SCAN+rVV10", "program": "dft", "energy_above_hull_meV_per_atom": 0, "magnetic_order": "none"}, "notes_on_the_results": {"notes": ["Relaxing forms new Te–Te bonds of 2.80 Å in place of severed ones.", "It moves Te atoms by up to 2.6 Å, so the values are of a face that has rearranged, and may no longer end as it was cut.", "Another cut of this face, which the learned potential puts about as low or lower, wasn't calculated to the end or failed a check.", "The remaining notes are on the crystal's structure and ground state.", "Learned potentials relaxed some other structures of this formula and put them higher, and DFT didn't calculate them, so one may still be lower."]}, "run_times": {"this_property": ["The learned potential PET-OMat, first guess at the structure, which DFT may not use (6 atoms): 9 s on 4 vCPUs (AMD EPYC).", "The learned potential PET-OMat, screening and relaxations of candidate slabs, 3 runs (at most 128 atoms): from 67 s (1 face) to 5.4 min (13 faces) on 16 vCPUs (AMD EPYC), summing to 8.7 min.", "r²SCAN+rVV10 relaxation in a fixed cell, 8 runs (cell with vacuum): from 35 s (30 atoms, 12 k-points, 4 steps) to 2.4 min (48 atoms, 9 k-points, 8 steps) on 16 vCPUs (AMD EPYC), summing to 9.5 min.", "r²SCAN+rVV10 single point, 15 runs: from 13 s (12 atoms, 90 k-points) to 90 s (48 atoms, 12 k-points, cell with vacuum) on 16 vCPUs (AMD EPYC), summing to 8.7 min.", "r²SCAN+rVV10 single point, 4 runs: from 17 s (6 atoms, 175 k-points) to 49 s (6 atoms, 832 k-points) on 4 vCPUs (AMD EPYC), summing to 1.9 min.", "r²SCAN+rVV10 single point with band energies, 4 runs (cell with vacuum): from 74 s (42 atoms, 15 k-points, bands at 17 k-points) to 3.8 min (48 atoms, 12 k-points, bands at 17 k-points) on 16 vCPUs (AMD EPYC), summing to 7.7 min.", "r²SCAN+rVV10 single point with band energies, 2 runs (6 atoms, bands at 1 k-point): 7 s (75 k-points) and 9 s (5×5×5 k-mesh) on 4 vCPUs (AMD EPYC).", "HSE06 single point with band energies (6 atoms, 75 k-points, bands at 5 k-points): 26 s on 16 vCPUs (AMD EPYC).", "HSE06 single point, 3 runs (cell with vacuum): from 45 min (36 atoms, 4 k-points) to 1.8 h (30 atoms, 6 k-points) on 16 vCPUs (AMD EPYC), summing to 3.9 h.", "HSE06 single point, unfinished (36 atoms, 6 k-points, cell with vacuum): 5.0 h on 16 vCPUs (AMD EPYC).", "Together these used 153 vCPU-hours.", "These runs were for 5 cuts of its faces together."]}}